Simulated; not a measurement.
{"formula": "BiCu3O2(SeO3)2Cl", "space_group": "Pmn2_1", "property": "relaxed structure and ground state", "method": {"name": "revPBE", "program": "dft", "in_general": "The crystal is relaxed with density functional theory in a plane-wave PAW code, using revPBE, a GGA functional, with spin. DFT starts from a learned potential's guess (PET-MAD or PET-OMat) where that lies near the starting structure, and from the starting structure too where the guess goes far. A few collinear magnetic orders are tried wherever a moment survives, and the relaxation keeps the starting symmetry unless such an order lowers it. All this is at 0 K, for perfectly ordered crystals, without zero-point energy, spin–orbit coupling, a Hubbard U or long-range dispersion forces.", "caveats": ["Spin–orbit coupling, which is left out, may narrow or close this gap. In our tests on 266 insulators with bismuth, pooled over methods from PBE and r²SCAN to hybrids and G₀W₀, it took 0.45 eV off the gap in the median, and up to 1.7."]}, "caution": "Some of these results are doubtful; see the notes after them.", "values": {"volume_Å3_per_atom": 16.55, "density_g_per_cm3": 4.82, "formation_energy_eV_per_atom": -0.67, "band_gap_eV": 0.56, "least_direct_gap_eV": 0.59, "magnetic_order": "antiferromagnetic", "net_spin_moment_μB_per_formula_unit": 0.0, "largest_atomic_spin_moment_μB": 0.58}, "structure": {"cell": {"a": 6.474, "b": 7.712, "c": 9.944}, "sites": [["Bi", "2a", 0, 0.2269, 0], ["Cu", "2a", 0, 0.7983, 0.0014], ["Cu", "4b", 0.2393, 0.0109, 0.261], ["Se", "2a", 0, 0.6274, 0.6955], ["Se", "2a", 0, 0.6304, 0.3044], ["Cl", "2a", 0, 0.1515, 0.4568], ["O", "2a", 0, 0.6041, 0.8658], ["O", "2a", 0, 0.605, 0.1338], ["O", "2a", 0, 0.9876, 0.8683], ["O", "2a", 0, 0.9906, 0.1357], ["O", "4b", 0.2095, 0.7652, 0.6647], ["O", "4b", 0.2122, 0.7671, 0.3319]], "relaxed_in": "revPBE", "starting_structure": "a measured one from the Crystallography Open Database", "before_relaxation": {"space_group": "Pmmn", "origin_choice": 2, "cell": {"a": 6.354, "b": 9.63, "c": 7.22}, "sites": [["Bi", "2a", 0.25, 0.25, 0.2416], ["Cu", "2a", 0.25, 0.25, 0.7922], ["Cu", "4c", 0, 0, 0], ["Se", "4e", 0.25, 0.557, 0.6096], ["Cl", "2b", 0.25, 0.75, 0.1488], ["O", "4e", 0.25, 0.1113, 0.9941], ["O", "4e", 0.25, 0.1173, 0.5872], ["O", "8g", 0.0409, 0.5836, 0.7552]]}}, "measured": ["The calculation began from the structure of COD 9001309 (Pring et al., American Mineralogist 75, 1421, 1990)."], "notes_on_the_results": {"notes": ["Relaxed BiCu₃O₂(SeO₃)₂Cl: space group Pmn2_1, 30 atoms in the primitive cell, 16.55 Å³ per atom, 4.82 g/cm³", "The crystal began in space group Pmmn with 30 atoms in the primitive cell, and lost some of that symmetry.", "Neighbours: Bi has 6 O at 2.26 to 2.50 Å. Cu1 has 4 O at 1.97 to 2.02 Å [CuO₄ square, angles 83 to 97°]. Cu2 has 4 O (1 at 1.99, 2 at 2.00 and 1 at 2.02 Å) and 1 Cl at 2.71 Å [CuO₄Cl square pyramid]. Se1 and Se2 have 3 O at 1.70 to 1.75 Å [SeO₃ trigonal pyramid]. Cl has 2 Cu at 2.71 Å (70° apart). O1 and O2 have 1 Se at 1.70 to 1.71 Å and 1 Cu at 1.99 to 2.02 Å (Se–O–Cu 125 to 126°). O3 and O4 have 3 Cu at 1.97 to 2.00 Å and 1 Bi at 2.26 to 2.27 Å. O5 and O6 have 1 Se at 1.75 Å, 1 Cu at 2.00 to 2.02 Å (Se–O–Cu 125°) and 1 Bi at 2.49 to 2.50 Å. The shortest Cu–Cu distance is 3.10 Å and Bi–Cu 3.31 Å.", "The strongest bonds, judged by their lengths, form layers, and the shortest contact between those is Bi–O at 3.20 Å.", "DFT ends in this structure from a learned potential's guess, which lay near the starting structure.", "Formation energy: −0.670 eV per atom, from rhombohedral Bi (space group R-3m), fcc Cu (space group Fm-3m), trigonal Se (space group P3_121), Cl₂ molecules and O₂ molecules.", "Magnetism: antiferromagnetic, with no net moment. Spins are parallel out to 3.37 Å, and opposed in all of the Cu1–Cu2 pairs at 3.43 Å. The spins form (001) layers 2.4 to 2.6 Å apart, two up and two down. The moments within atomic spheres, whose radii are about 0.4 of each atom's shortest bond and so grow with it, are Cu1 ±0.57, Cu2 ±0.58, O3 ±0.23, O4 ±0.07, O1 ±0.06, O2 ±0.04, O6 ±0.05, O5 ±0.06 μB.", "This is the lowest state found from 19 collinear starts. On the structure to which parallel spins first relaxed, rougher runs with fewer k-points give the states these energies in meV per Cu, by the share of Cu–Cu pairs that are opposed: none at 3.23 Å, half at 3.34 Å, all at 6.68 Å, half at 6.81 Å and none at 7.48 Å, −1.2; none at 3.23 Å, half at 3.34 Å, none at 6.68 Å, half at 6.81 Å and none at 7.48 Å, −1.2; this order (none at 3.23 Å, half at 3.34 Å, all at 6.68 Å, half at 6.81 Å and all at 7.48 Å), −1.1; none at 3.23 Å, none at 3.34 Å, none at 6.68 Å, all at 6.81 Å and all at 7.48 Å, −0.1; parallel, 0; all at 3.23 Å, half at 3.34 Å, none at 6.68 Å, half at 6.81 Å and none at 7.48 Å, +8.6. With each relaxed and with the full k-points, this state lies 5.9 meV per Cu below parallel spins. The order that is lowest in the list has no final run to set against this one, so the pattern of the opposed spins is in doubt. The list leaves out further states, from +2.9 up.", "Parallel spins gain 6.6 meV per Cu by a distortion that changes the crystal's symmetry, to which an opposed order led, and the comparison allows for that.", "Band gap (revPBE): 0.56 eV, indirect, from Γ to the zone-boundary point k = (0, 0.5, 0.5). The least direct gap is 0.59 eV, at a point near k = (0.33, 0.49, 0.5). Spin–orbit coupling, which is left out, may narrow or close this gap. In our tests on 266 insulators with bismuth, pooled over methods from PBE and r²SCAN to hybrids and G₀W₀, it took 0.45 eV off the gap in the median, and up to 1.7. Here k is in the reciprocal axes of the conventional cell."], "on_the_method": {"caveats": ["The order that is lowest in the list has no final run to set against this one, so the pattern of the opposed spins is in doubt."]}}, "run_times": {"this_calculation": ["The learned potential PET-MAD, first guess at the structure, which DFT may not use (30 atoms): 13 s on 4 vCPUs (AMD EPYC).", "revPBE single point, 15 runs (30 atoms): from 20 s (24 k-points, light settings) to 77 s (24 k-points, spin-polarised, light settings) on 4 vCPUs, summing to 11 min.", "revPBE single point, 11 runs (spin-polarised): from 9 s (60 atoms, 12 k-points, light settings) to 34 s (60 atoms, 16 k-points, light settings) on 16 vCPUs, summing to 3.4 min.", "revPBE relaxation, 8 runs (30 atoms, spin-polarised): from 17 s (72 k-points, 2 steps) to 3.1 min (54 k-points, 8 steps) on 16 vCPUs, summing to 12 min.", "revPBE single point with band energies, 3 runs (30 atoms, 72 k-points, spin-polarised): from 47 s (bands at 15 k-points) to 86 s (bands at 97 k-points) on 16 vCPUs (AMD EPYC), summing to 3.0 min.", "Together these used 5.7 vCPU-hours."]}}